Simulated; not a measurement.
{"material": "amorphous SiO₂/largely crystalline HfO₂ with an oxide layer of 75% Ho and 25% Ba", "family": "dipole layers between amorphous silica and largely crystalline hafnia", "design": {"dopant": "Ba", "codopant": "Ho", "share": 75}, "added_cations_1e14_per_cm2": {"Ba": 1.81, "Ho": 5.44}, "method": "Learned potentials made this structure. NEP89 quenched the two films, and PET-MAD relaxed them, and then, with every mass set to 25 u, melted the middle of the stack at 5000 K, held it at 3200 K for 4.5 ps, cooled it to 1400 K in 9 ps and then to 100 K, and relaxed it. r²SCAN in our DFT code at 500 eV (PAW, Γ point, dipole correction) then relaxed it for up to 12 steps, towards 0.12 eV/Å. Atoms tagged 0 stayed where the potentials put them, and those tagged 2 moved as one body. The undoped stacks' and crystalline oxides' values were calculated beforehand in our DFT code, with the same PAW files. A threshold shift is the vacuum step of a blank, which is the same stack with a layer of HfO₂, less this stack's. The learned potential is poor for open 4f shells, so it melted Y in place of Ho, and only the DFT relaxation tells the two apart. There Ho is trivalent, with its 4f electrons held in the core, so their levels are left out of the gap.", "check_against_measurements": "This method missed its check: for six elements, differences between mean shifts were 0.32 V off, where 0.25 was allowed and predicting no change gives 0.44. That supports a large change's direction, and not its size. The other quantities are unchecked. No measured shift was compared for Ba. No measured shift was compared for Ho.", "limits": "There is no silicon channel, gate metal or fixed charge, and the layer was put at the interface by hand. The potentials have no explicit long-range electrostatics. PET-MAD's energies favour large dipoles more than r²SCAN's do, so it probably exaggerates differences between layers. The slab's free faces can set its gap. The melt's height is fixed by an assumed volume for each oxide, which the added thickness mostly repeats.", "note": "This is one small glass. Its step scatters from glass to glass by 0.6 to 1.2 V, depending on the layer, so only the mean of many is a prediction. A state's shares are as our DFT code divides it among the atoms, and another division would give other shares.", "caution": "Some of these results are doubtful; see the notes after them.", "zero_of_the_shifts": "The blank only adds HfO₂ to HfO₂, which should shift nothing, yet its vacuum step lies 0.26 ± 0.05 V from that of the stack with no layer, for an unknown cause. So the zero of these shifts is unsure by about that much, and those from the blank were mostly more negative than the measured ones.", "threshold_shift_of_all_cells_V": {"mean": -0.553, "standard_error": 0.078, "cells": 128, "mean_from_the_stack_with_no_layer": -0.289}, "r2SCAN": {"vacuum_step_hafnia_less_silica_eV": -1.078, "slab_gap_eV": 4.223, "highest_filled_state_shares": {"Si": 0.02, "O": 0.94, "Hf": 0.02, "Ho": 0.01, "Ba": 0.0}, "lowest_empty_state_shares": {"Si": 0.0, "O": 0.41, "Hf": 0.58, "Ho": 0.01, "Ba": 0.0}, "threshold_shift_V": -0.787, "largest_force_left_eV_per_angstrom": 0.162, "dopants": {"Ba": {"effective_coordination_number": 5.93, "oxygen_bond_angstrom": 2.724, "share_of_its_oxygens_on_Si": 0.69, "share_of_its_oxygens_on_Hf": 0.31}, "Ho": {"effective_coordination_number": 5.15, "oxygen_bond_angstrom": 2.231, "share_of_its_oxygens_on_Si": 0.43, "share_of_its_oxygens_on_Hf": 0.64}}, "Si_O_Si_bridges": 41, "oxygens_on_one_Si": 14, "O_O_bonds": 0}, "structure_from_the_learned_potentials": {"cell_angstrom": [10.5, 10.5, 29.0], "elements": "Si O O O O Si O Si O O O O O O O O Si O O O O Si Si O Si Si Si Si O O O O O O O O O Si O O O Si Si O O O Si O Si Si Si Si O O Si O O O O O O O Si Si O O Si Si O Si O O O O O O O Hf O O O O O O Hf Hf Hf Hf Hf Hf Hf O O Hf Hf Hf Hf Hf Hf Hf Hf Hf Hf O O O O O Hf O O O Hf O O Hf O O O O O O O O O O O O O Hf O O Hf O O O O O Hf O O O O O O Ho Ho Ba Ho O Ho Ho Ba Ho O O O O O O O O O", "tags": "0000011001100101111111111000100010000001101111100111010010010100111111102211121211121211122221211111122122122111212211122212221222112222111221121111111111111111111", "positions_angstrom": [[9.438, 1.567, 7.23], [3.667, 6.087, 7.389], [10.252, 8.343, 5.609], [7.912, 2.169, 7.383], [0.241, 3.894, 8.511], [10.47, 9.142, 11.694], [9.081, 0.778, 19.89], [0.986, 3.529, 7.138], [6.335, 0.138, 7.144], [6.739, 4.914, 10.78], [6.894, 10.304, 10.303], [3.45, 8.221, 8.912], [4.907, 9.695, 5.252], [1.064, 2.313, 10.754], [9.073, 8.654, 8.109], [9.747, 0.658, 17.161], [9.91, 8.527, 14.56], [5.603, 1.687, 11.591], [1.038, 4.98, 10.742], [2.278, 0.631, 13.118], [1.507, 8.778, 12.11], [6.416, 6.486, 10.566], [6.38, 2.07, 13.02], [8.695, 8.298, 15.548], [10.251, 4.948, 9.651], [6.342, 1.71, 7.499], [2.511, 9.424, 8.322], [1.383, 8.343, 5.813], [2.762, 3.704, 12.348], [2.467, 2.821, 7.26], [5.47, 8.047, 7.193], [5.261, 2.635, 6.683], [7.761, 2.384, 10.264], [9.355, 0.16, 6.449], [1.267, 4.969, 6.463], [10.402, 2.577, 6.374], [9.43, 6.233, 8.849], [3.481, 10.419, 5.664], [10.253, 1.352, 8.624], [1.809, 10.412, 9.419], [5.239, 6.445, 9.417], [2.72, 5.62, 6.143], [0.455, 10.231, 16.754], [9.204, 4.388, 10.743], [5.686, 1.805, 8.963], [5.864, 7.183, 11.89], [2.047, 7.444, 14.936], [7.583, 8.795, 5.864], [6.082, 9.27, 6.329], [6.502, 1.348, 10.269], [2.714, 9.645, 12.862], [9.022, 7.684, 9.378], [2.229, 6.995, 5.379], [10.289, 0.104, 11.05], [9.071, 9.065, 6.52], [2.196, 9.582, 5.094], [0.5, 7.295, 14.466], [1.453, 8.596, 7.419], [3.56, 4.339, 5.476], [7.555, 7.503, 10.02], [3.37, 10.364, 7.304], [9.512, 8.942, 13.017], [4.518, 7.212, 8.202], [3.714, 2.834, 6.163], [0.327, 3.612, 13.179], [10.047, 8.077, 10.558], [1.239, 3.589, 11.819], [7.805, 3.731, 11.15], [2.264, 7.85, 16.48], [0.626, 0.974, 9.95], [4.077, 9.331, 12.114], [3.457, 1.497, 5.233], [0.296, 9.901, 21.88], [3.8, 2.127, 22.088], [7.07, 3.679, 18.234], [5.67, 4.907, 15.626], [7.044, 1.037, 18.225], [7.299, 0.655, 23.468], [5.584, 6.098, 19.917], [7.295, 9.9, 21.881], [2.087, 6.038, 20.07], [1.886, 0.482, 16.825], [2.157, 3.48, 20.055], [5.547, 7.062, 23.899], [7.341, 5.036, 19.797], [3.798, 0.653, 23.467], [7.403, 4.661, 16.418], [7.327, 10.102, 19.775], [3.631, 9.646, 16.311], [2.047, 8.492, 22.364], [9.048, 3.245, 22.384], [9.046, 4.619, 23.853], [2.049, 1.805, 23.904], [5.609, 7.672, 18.368], [5.548, 8.492, 22.364], [2.06, 7.473, 18.587], [0.136, 10.054, 19.852], [2.228, 2.359, 18.104], [3.829, 4.956, 19.812], [5.532, 2.221, 18.789], [3.679, 10.293, 19.824], [7.297, 5.911, 23.478], [3.797, 5.912, 23.478], [0.583, 6.217, 18.059], [9.047, 7.06, 23.899], [5.546, 9.866, 23.831], [2.244, 3.275, 16.004], [2.045, 4.619, 23.853], [5.548, 3.243, 22.385], [5.255, 8.504, 16.496], [5.48, 0.813, 20.21], [1.82, 0.815, 19.531], [0.297, 5.911, 23.477], [3.938, 3.64, 18.152], [3.795, 4.651, 21.899], [0.298, 0.655, 23.467], [9.077, 8.772, 20.254], [0.316, 9.719, 15.223], [4.362, 0.547, 15.28], [0.296, 4.653, 21.897], [5.547, 4.62, 23.852], [7.298, 4.653, 21.898], [1.944, 8.778, 20.235], [0.298, 2.13, 22.088], [9.05, 9.864, 23.832], [2.046, 7.061, 23.897], [7.346, 8.793, 18.243], [3.798, 7.375, 22.082], [0.296, 7.374, 22.08], [9.048, 8.49, 22.364], [9.127, 5.604, 16.045], [9.065, 6.008, 19.596], [2.049, 3.244, 22.384], [9.048, 1.804, 23.906], [7.297, 7.374, 22.081], [7.299, 2.129, 22.089], [9.051, 3.582, 20.208], [5.498, 3.554, 20.302], [0.321, 4.846, 19.663], [5.55, 1.804, 23.906], [2.048, 9.866, 23.832], [3.988, 1.079, 18.145], [8.598, 3.041, 16.047], [3.793, 9.9, 21.879], [3.653, 8.946, 18.367], [3.73, 5.036, 16.271], [9.08, 7.273, 17.643], [3.333, 6.222, 11.882], [3.275, 2.212, 14.122], [2.841, 8.784, 14.334], [10.455, 3.969, 15.341], [6.186, 9.438, 12.074], [7.158, 10.423, 15.887], [8.938, 2.313, 18.292], [7.074, 6.208, 17.834], [5.544, 8.79, 20.147], [0.403, 9.024, 17.96], [0.415, 3.401, 18.097], [6.961, 0.598, 13.421], [7.545, 3.219, 12.671], [3.779, 6.323, 18.12], [2.786, 6.086, 14.55], [5.319, 2.738, 13.98]]}, "structure_after_r2SCAN": {"cell_angstrom": [10.5, 10.5, 29.0], "elements": "Si O O O O Si O Si O O O O O O O O Si O O O O Si Si O Si Si Si Si O O O O O O O O O Si O O O Si Si O O O Si O Si Si Si Si O O Si O O O O O O O Si Si O O Si Si O Si O O O O O O O Hf O O O O O O Hf Hf Hf Hf Hf Hf Hf O O Hf Hf Hf Hf Hf Hf Hf Hf Hf Hf O O O O O Hf O O O Hf O O Hf O O O O O O O O O O O O O Hf O O Hf O O O O O Hf O O O O O O Ho Ho Ba Ho O Ho Ho Ba Ho O O O O O O O O O", "tags": "0000011001100101111111111000100010000001101111100111010010010100111111102211121211121211122221211111122122122111212211122212221222112222111221121111111111111111111", "positions_angstrom": [[9.438, 1.567, 7.23], [3.667, 6.087, 7.389], [10.252, 8.343, 5.609], [7.912, 2.169, 7.383], [0.241, 3.894, 8.511], [10.399, 9.207, 11.593], [8.998, 1.055, 19.69], [0.986, 3.529, 7.138], [6.335, 0.138, 7.144], [6.774, 4.948, 10.723], [6.69, 10.373, 10.379], [3.45, 8.221, 8.912], [4.907, 9.695, 5.252], [1.108, 2.34, 10.7], [9.073, 8.654, 8.109], [10.126, 0.914, 17.319], [9.759, 8.693, 14.409], [5.495, 1.973, 11.572], [1.052, 5.005, 10.701], [2.254, 0.689, 12.935], [1.441, 8.838, 11.949], [6.412, 6.505, 10.553], [6.335, 2.199, 12.994], [8.538, 8.409, 15.363], [10.252, 4.954, 9.638], [6.342, 1.71, 7.499], [2.511, 9.424, 8.322], [1.383, 8.343, 5.813], [2.804, 3.72, 12.277], [2.467, 2.821, 7.26], [5.47, 8.047, 7.193], [5.261, 2.635, 6.683], [7.718, 2.38, 10.3], [9.355, 0.16, 6.449], [1.267, 4.969, 6.463], [10.402, 2.577, 6.374], [9.43, 6.233, 8.849], [3.481, 10.419, 5.664], [10.253, 1.352, 8.624], [1.818, 10.419, 9.416], [5.223, 6.442, 9.417], [2.72, 5.62, 6.143], [0.556, 10.371, 16.545], [9.223, 4.365, 10.724], [5.658, 1.844, 8.945], [5.858, 7.187, 11.882], [1.921, 7.493, 14.686], [7.583, 8.795, 5.864], [6.082, 9.27, 6.329], [6.386, 1.435, 10.31], [2.676, 9.71, 12.627], [8.989, 7.675, 9.354], [2.229, 6.995, 5.379], [10.234, 0.169, 10.976], [9.071, 9.065, 6.52], [2.196, 9.582, 5.094], [0.36, 7.484, 14.308], [1.453, 8.596, 7.419], [3.56, 4.339, 5.476], [7.513, 7.539, 9.971], [3.37, 10.364, 7.304], [9.379, 9.062, 12.865], [4.518, 7.212, 8.202], [3.714, 2.834, 6.163], [0.356, 3.655, 13.107], [10.005, 8.087, 10.516], [1.273, 3.608, 11.767], [7.807, 3.755, 11.137], [2.237, 7.896, 16.205], [0.647, 1.002, 9.923], [4.04, 9.379, 11.891], [3.457, 1.497, 5.233], [0.264, 10.178, 21.557], [3.768, 2.404, 21.765], [7.057, 3.89, 17.933], [5.662, 5.22, 15.352], [7.056, 1.264, 17.924], [7.267, 0.932, 23.145], [5.562, 6.346, 19.631], [7.263, 10.178, 21.558], [2.07, 6.275, 19.799], [2.035, 0.474, 16.412], [2.125, 3.725, 19.728], [5.515, 7.339, 23.576], [7.311, 5.269, 19.484], [3.766, 0.931, 23.144], [7.394, 4.843, 16.117], [7.298, 10.342, 19.474], [3.638, 9.6, 15.92], [2.015, 8.77, 22.041], [9.016, 3.523, 22.061], [9.014, 4.897, 23.53], [2.016, 2.082, 23.581], [5.596, 7.856, 18.081], [5.515, 8.769, 22.041], [2.038, 7.681, 18.325], [0.074, 10.359, 19.486], [2.211, 2.6, 17.862], [3.817, 5.198, 19.504], [5.524, 2.449, 18.499], [3.671, 10.501, 19.484], [7.264, 6.189, 23.155], [3.764, 6.189, 23.155], [0.547, 6.439, 17.805], [9.014, 7.338, 23.576], [5.514, 10.143, 23.508], [2.278, 3.365, 15.793], [2.013, 4.897, 23.53], [5.516, 3.521, 22.062], [5.274, 8.506, 16.15], [5.473, 1.058, 19.91], [1.814, 1.046, 19.22], [0.265, 6.188, 23.154], [3.933, 3.879, 17.862], [3.763, 4.929, 21.576], [0.266, 0.932, 23.144], [9.065, 9.034, 19.901], [0.06, 9.968, 15.056], [4.424, 0.454, 14.87], [0.264, 4.93, 21.574], [5.515, 4.897, 23.529], [7.266, 4.931, 21.575], [1.947, 9.045, 19.912], [0.265, 2.407, 21.765], [9.018, 10.142, 23.509], [2.014, 7.338, 23.574], [7.307, 9.002, 17.958], [3.765, 7.652, 21.759], [0.264, 7.652, 21.757], [9.015, 8.768, 22.041], [9.143, 5.742, 15.855], [9.029, 6.26, 19.337], [2.017, 3.521, 22.061], [9.016, 2.081, 23.583], [7.265, 7.652, 21.758], [7.267, 2.407, 21.766], [9.024, 3.838, 19.888], [5.485, 3.81, 19.987], [0.286, 5.098, 19.361], [5.518, 2.081, 23.583], [2.016, 10.144, 23.509], [3.96, 1.354, 17.887], [8.607, 3.173, 15.836], [3.76, 10.177, 21.556], [3.673, 9.139, 18.014], [3.731, 5.206, 16.003], [9.044, 7.458, 17.415], [3.309, 6.249, 11.7], [3.268, 2.228, 14.006], [2.773, 8.786, 14.061], [10.481, 4.09, 15.238], [6.131, 9.419, 12.105], [7.069, 10.568, 15.674], [8.922, 2.552, 18.06], [7.072, 6.394, 17.557], [5.487, 9.042, 19.832], [0.429, 9.132, 17.672], [0.38, 3.68, 17.765], [6.929, 0.699, 13.242], [7.518, 3.335, 12.677], [3.759, 6.514, 17.831], [2.579, 6.097, 14.303], [5.339, 2.794, 14.078]]}, "notes_on_the_results": {"known_limit": "Where our DFT code holds a lanthanide's 4f shell in the core, it uses pslibrary's PAW files with an added f projector. That projector was set by agreement with VASP, so a repeat in VASP isn't wholly independent. "}, "run_times": ["melt and quench of 2 cells with the learned potential PET-MAD, 64 runs (163 atoms): 2,783 to 5,676 s each on 4 vCPUs (AMD EPYC, Intel Xeon).", "r²SCAN relaxation in our DFT code, 128 runs (163 atoms): 131 to 1,271 s each on 16 vCPUs (AMD EPYC, Intel Xeon).", "HSE06 single point in our DFT code, 4 runs (163 atoms): 660 to 1,453 s each on 16 vCPUs (Intel Xeon)."]}